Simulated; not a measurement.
{"formula": "Rb3Sr3IO8", "space_group": "R-3m", "property": "refractive index and optical absorption", "method": {"name": "r²SCAN by independent particles, moved to HSE06's gap, without excitons, local fields, phonons or spin–orbit coupling", "program": "dft", "known_error": "In our tests on 54 crystals with direct gaps over 1.2 eV, it missed the refractive index measured below the gap by 3% on average, while Abbe numbers were about a quarter too high, and absorption near the edge was often only half the measured."}, "notes": ["The onsets share the error of HSE06's gap. In our tests on 150 semiconductors to which it gave 1 to 4 eV, HSE06 missed the measured gap by 0.3 eV on average, and was up to about 1 eV too narrow in ionic ones."], "caution": "Some of these results are doubtful; see the notes after them.", "values": {"refractive_index_at_long_wavelengths": 1.7, "electronic_permittivity": 2.88, "refractive_index_at_589_nm": 1.73, "refractive_index_at_589_nm_by_polarisation": {"across c": 1.73, "along c": 1.74}, "birefringence_at_long_wavelengths": 0.014, "birefringence_at_589_nm": 0.015, "abbe_number": null, "onset_of_direct_absorption_at_1_per_μm_eV": 3.96, "onset_above_band_gap_eV": 2.17, "onset_of_direct_absorption_at_10_per_μm_eV": 5.47, "direct_absorption_at_589_nm_per_μm": 0.87, "efficiency_of_an_ideal_solar_cell_0.5_μm_thick_by_direct_absorption_percent": 13.2}, "structure": {"cell": {"a": 7.267, "c": 19.606}, "sites": [["Rb", "9d", 0.5, 0, 0.5], ["Sr", "9e", 0.5, 0, 0], ["I", "3a", 0, 0, 0], ["O", "6c", 0, 0, 0.2718], ["O", "18h", 0.1253, 0.8747, 0.0549]], "relaxed_in": "r²SCAN", "starting_structure": "a calculated one from the Alexandria database"}, "ground_state": {"method": "r²SCAN", "program": "dft", "energy_above_hull_meV_per_atom": 49, "magnetic_order": "none"}, "notes_on_the_results": {"notes": ["Every transition is moved up by 0.99 eV, which makes the least direct gap 1.79 eV, as in HSE06. That is also its band gap.", "The transition across r²SCAN's least direct gap, at Γ, is weak: its Kane energy 2|p|²/m is 0.06 eV, as a mean over polarisations (0.09 across c and 0.00 along c). That is summed over the 2 transitions within about 0.03 eV of the lowest. No transition at that point up to 3.0 eV higher has a mean Kane energy of 1 eV.", "Direct absorption that is under 1 per μm, but can still matter in a thick piece, begins at the least direct gap of 1.79 eV.", "Some polarisation reaches 1 per μm at 1.99 eV, but from 3.28 to 3.90 eV none does, and only at 4.03 eV do they all. By axis, it is first reached at 4.03 eV across c and 1.99 eV along c. In between, the strongest absorption falls back to 0.56 per μm, at 3.80 eV.", "Light of 589 nm lies above the direct gap, so the index there is the real part of a complex one, which we haven't tested and which can change fast with the wavelength. The mean index doesn't rise from 656 nm to 486, where it is 1.75 and 1.72, so it has no Abbe number.", "Sunlight (AM1.5G) offers 19.9 mA/cm² above the band gap of 1.79 eV, of which a film 500 nm thick on a mirror, with no reflection at its front, absorbs 9.8. With only the radiative loss of a perfect absorber with that gap, a film's efficiency would be 13.2%. That is as uncertain as the absorption near the edge.", "The shift exceeds the gap that it corrects, so the strength of the absorption near the edge is uncertain. If p, d or f levels of I form a band edge, spin–orbit coupling mixes them, which can brighten a weak or forbidden transition, though not one that parity forbids, and can shrink the spread between polarisations.", "A weaker band lies below the main absorption, and the onset at 1 per μm may be either's.", "The remaining notes are on the crystal's structure and ground state.", "At its size, the gap in r²SCAN is typically 20 to 40% too narrow, by our tests, and can be under half the real one."]}, "run_times": {"this_property": ["HSE06 single point (15 atoms, 4×4×4 k-mesh): 23 s on 16 vCPUs (Intel Xeon).", "r²SCAN single point with independent-particle optics (15 atoms, 5×5×5 k-mesh, 134 bands, k·p interpolation between the k-points): 54 s on 4 vCPUs (Intel Xeon).", "r²SCAN single point with independent-particle optics (15 atoms, 5×5×5 k-mesh, 1 k-point for the optics, 37 empty bands): 23 s on 4 vCPUs (Intel Xeon).", "Together these used 11 vCPU-minutes."]}}